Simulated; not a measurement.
{"formula": "TmAu", "space_group": "Pm-3m", "property": "relaxed structure and ground state", "method": {"name": "vdW-DF3-opt2", "program": "VASP 6.6.1", "in_general": "The crystal is relaxed with density functional theory in VASP, a plane-wave PAW code, using vdW-DF3-opt2, a nonlocal van der Waals functional, with spin. DFT starts from a learned potential's guess (PET-MAD or PET-OMat) where that lies near the starting structure, and from the starting structure too where the guess goes far. A few collinear magnetic orders are tried wherever a moment survives, and the relaxation keeps the starting symmetry unless such an order lowers it. All this is at 0 K, for perfectly ordered crystals, without zero-point energy, spin–orbit coupling or a Hubbard U. VASP gives the energies, forces and stresses, and our own optimiser moves the atoms and the cell, with the stress corrected for the finite cutoff.", "caveats": ["Holding 4f in the core can leave false steps in formation energy against La and Lu, which keep it in the valence. We haven't measured them in vdW-DF3-opt2. A frozen 4f shell overstates the lanthanides' contraction. In our r²SCAN tests against measured cells, insulators' volumes were typically 2% too large with Pr or Nd and 1 to 2% too small with Dy to Tm, against 0.5% too large with Y, La or Lu.", "Our PAW files hold the 4f electrons of Tm in the core, as those of a trivalent ion, so its 4f moments and levels are left out unless a method treats that shell by name."]}, "notes": ["Tm is calculated as trivalent, with its 4f electrons held in the core, so their moment and levels are left out.", "Holding 4f in the core can leave false steps in formation energy against La and Lu, which keep it in the valence. We haven't measured them in vdW-DF3-opt2. A frozen 4f shell overstates the lanthanides' contraction. In our r²SCAN tests against measured cells, insulators' volumes were typically 2% too large with Pr or Nd and 1 to 2% too small with Dy to Tm, against 0.5% too large with Y, La or Lu."], "structure": {"cell": {"a": 3.516}, "sites": [["Tm", "1a", 0, 0, 0], ["Au", "1b", 0.5, 0.5, 0.5]], "relaxed_in": "vdW-DF3-opt2", "starting_structure": "a measured one from the Crystallography Open Database", "before_relaxation": {"space_group": "Pm-3m", "cell": {"a": 3.52}, "sites": [["Tm", "1a", 0, 0, 0], ["Au", "1b", 0.5, 0.5, 0.5]]}}, "values": {"volume_Å3_per_atom": 21.73, "density_g_per_cm3": 13.98, "formation_energy_eV_per_atom": -0.936, "band_gap_eV": 0.0, "magnetic_order_without_4f_moments": "none"}, "measured": ["Measured at an unlisted temperature: a = 3.520 Å (McMasters et al., Journal of the Less Common Metals, 1971; COD 1510316). The relaxed volume is 0.3% smaller."], "notes_on_the_results": {"notes": ["Relaxed TmAu: space group Pm-3m, 2 atoms in the primitive cell, 21.73 Å³ per atom, 13.98 g/cm³", "Neighbours: Tm has 8 Au at 3.04 Å and 6 Tm at 3.52 Å. Au has 8 Tm at 3.04 Å and 6 Au at 3.52 Å.", "Formation energy: −0.936 eV per atom, from hcp Tm (space group P6_3/mmc) and fcc Au (space group Fm-3m).", "Magnetism: no moments. No lower state came from starting with parallel or opposed spins. Tm's 4f moment is left out, since its 4f electrons are held in the core.", "Band gap (vdW-DF3-opt2): none, so it is a metal. The density of states at the Fermi level, averaged over about 0.1 eV, is 0.46 per eV per atom."]}, "run_times": {"this_calculation": ["VASP, vdW-DF3-opt2 single point, 7 runs (light settings): from 14 s (2 atoms, 11×11×11 k-mesh) to 66 s (4 atoms, 512 k-points, spin-polarised) on 16 vCPUs (AMD EPYC), summing to 4.0 min.", "The learned potential PET-OMat, finite-difference Hessian to precondition DFT's relaxation, 2 runs (2 atoms): 6 to 7 s each on 4 vCPUs (Intel Xeon).", "VASP, vdW-DF3-opt2 relaxation, 2 runs (2 atoms, 3 steps): 42 s (11×11×11 k-mesh) and 87 s (2,916 k-points) on 16 vCPUs (AMD EPYC).", "VASP, vdW-DF3-opt2 single point with band energies (2 atoms, 11×11×11 k-mesh, bands at 118 k-points): 22 s on 16 vCPUs (Intel Xeon).", "Together these used 1.7 vCPU-hours."]}}